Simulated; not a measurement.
{"formula": "CsPuHCl6", "space_group": "P1", "property": "effective masses", "method": {"name": "r²SCAN+rVV10 without spin–orbit coupling or phonons, as the bare bands' conductivity masses, averaged over each edge's carriers at 300 K", "program": "The DFT code and BoltzTraP2 26.3.1"}, "notes": ["A carrier's mass is the harmonic mean over directions.", "The distance to the next band is the least at one k-point, among the states within 0.1 eV of the edge.", "A density-of-states mass is that of one band with both spins which would hold as many carriers.", "The moments are held in their order, which a real crystal may have lost at 300 K. Another order, even of nearly the same energy, can halve or double a heavy mass.", "Values are capped at 50 mₑ. A heavier mass is only rough, and the interpolation's noise can make it far too light.", "In reality an actinide's 5f bands are much changed by spin–orbit coupling and by correlation, which are left out, so the figures for any edge that is made of them are only a rough guide.", "Coordinates of k are in the reciprocal axes of the conventional cell.", "The remaining notes are on the crystal's structure and ground state.", "A partly filled 5f shell has several states in r²SCAN, and a calculation can end in one that is up to 0.1 eV per atom above the lowest, with another gap and another ranking of the magnetic orders.", "r²SCAN puts the filled 5f levels of plutonium too high and the empty ones too low, so the real gap may be much wider than r²SCAN's, as it was by 1.5 to 2 eV in our tests of three dioxides.", "r²SCAN+rVV10 can choose the wrong magnetic order, or give one to a crystal that really has none."], "caution": "Some of these results are doubtful; see the notes after them.", "structure": {"cell": {"a": 6.15, "b": 7.027, "c": 7.337, "alpha": 102.11, "beta": 89.98, "gamma": 115.1}, "sites": [["Cs", "1a", 0, 0, 0], ["Pu", "1a", 0.7863, 0.281, 0.5748], ["H", "1a", 0.3527, 0.5413, 0.4935], ["Cl", "1a", 0.0545, 0.4943, 0.8842], ["Cl", "1a", 0.1732, 0.5336, 0.3788], ["Cl", "1a", 0.4882, 0.02, 0.7457], ["Cl", "1a", 0.5658, 0.1347, 0.2436], ["Cl", "1a", 0.5968, 0.5545, 0.6593], ["Cl", "1a", 0.9935, 0.0307, 0.4931]], "relaxed_in": "r²SCAN+rVV10", "starting_structure": "a calculated one from the Alexandria database"}, "values": {"electron_mass_mₑ": "over 50", "electron_masses_by_direction_mₑ": {"along c": 35, "at 14° from [110]": "over 50", "at 7° from [1−10]": "over 50"}, "electron_density_of_states_mass_mₑ": 18, "effective_density_of_conduction_states_at_300_K_per_cm3": 2e+21, "conduction_bottom_at": "zone-boundary point k = (0.5, 0, −0.5)", "distance_to_the_next_conduction_band_of_its_spin_eV": 0.26, "distance_to_the_conduction_bottom_of_the_other_spin_eV": 1.01, "hole_mass_mₑ": 11, "hole_masses_by_direction_mₑ": {"at 20° from [10−1]": 6.3, "at 21° from a": 10, "at 3° from the normal to the ac plane": "over 50"}, "hole_density_of_states_mass_mₑ": 6.4, "effective_density_of_valence_states_at_300_K_per_cm3": 4.1e+20, "valence_top_at": "Γ", "distance_to_the_next_valence_band_of_its_spin_eV": 0.05, "distance_to_the_valence_top_of_the_other_spin_eV": 0.61}, "ground_state": {"method": "r²SCAN+rVV10", "program": "dft", "energy_above_hull_meV_per_atom": 61, "magnetic_order": "ferromagnetic", "kind_of_order_is_decided_in_this_method": false}, "notes_on_the_results": {"notes": ["Electrons, whose edge lies at the zone-boundary point k = (0.5, 0, −0.5): 35.3 mₑ along c, 930 at 14° from [110] and 2200 at 7° from [1−10], with a harmonic mean of 100. Their density-of-states mass, that of one band with both spins which would hold as many carriers as all their valleys do, is 18.4 mₑ. At the edge's own wavevector, the next band of its spin lies 0.36 eV higher. Among the states within 0.1 eV of the edge, that vertical distance falls to about 0.26 eV. The other spin's edge lies about 1.01 eV higher.", "Holes, whose edge lies at Γ: 6.35 mₑ at 20° from [10−1], 10.5 at 21° from a and 98 at 3° from the normal to the ac plane, with a harmonic mean of 11.4. Their density-of-states mass, that of one band with both spins which would hold as many carriers as all their valleys do, is 6.42 mₑ. At the edge's own wavevector, the next band of its spin lies 0.22 eV lower. Among the states within 0.1 eV of the edge, that vertical distance falls to about 0.05 eV. The other spin's edge lies about 0.61 eV lower.", "HSE06 puts the conduction bottom at zone-boundary point k = (0.5, −0.5, 0.5), so the electrons' masses may differ from these.", "HSE06 puts the valence top at zone-boundary point k = (0.5, 0, 0), so the holes' masses may differ from these.", "The gap of these bands, 1.19 eV, is well under HSE06's, 2.72, so their edges may be other states than the real ones, or have other shapes.", "The remaining notes are on the crystal's structure and ground state.", "The crystal's relaxation moved far from the starting structure.", "The ground state's moments on plutonium are the spins alone, without the orbital moments that spin–orbit coupling brings. The real moments on plutonium, and their order, may be quite different, or they may vanish.", "The magnetic order is undecided, since the lowest states are too close to rank with confidence."], "on_the_method": {"known_error": "We have no test on magnets or on bands as narrow as its electrons' and holes', whose masses depend strongly on the functional, and whose real carriers often hop as small polarons."}}, "run_times": {"this_property": ["r²SCAN+rVV10 single point with band energies, 5 runs (9 atoms, 168 k-points, spin-polarised): from 2.4 min (bands at 106 k-points) to 3.7 min (bands at 156 k-points) on 16 vCPUs (Intel Xeon), summing to 15 min.", "BoltzTraP2, band interpolation and Boltzmann transport (9 atoms, 7 bands, 222 irreducible k-points): 6 s on 4 vCPUs (AMD EPYC).", "Together these used 3.9 vCPU-hours."]}}